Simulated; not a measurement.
{"material": "amorphous Ca₂Y₂O₅ on 4H-SiC", "family": "amorphous insulators on GaN and silicon carbide", "design": {"channel": "4H-SiC", "host": "Y", "guest": "Ca", "share": 0.5, "nitrogen": 0}, "what": "one cell of amorphous Ca₂Y₂O₅", "formula": "Ca24Y24O60", "method": "Quenched from the melt with the learned potential PET-MAD, which also gave the vibrations, and relaxed with its cell in r²SCAN (our DFT code). The gap with vibrations is from one snapshot, so its difference from the gap at rest is noisy. A gap is at Γ. It passes over one filled level for every 20 anions, and up to as many empty ones that are spread over fewer than ten atoms. The optical permittivity is from r²SCAN in VASP.", "check_against_measurements": {"summary": "Barriers for holes were compared with 18 photoemission values from three groups, mostly of simple oxides on GaN. A change of insulator within one group's values was 0.63 eV off, against 1.03 eV for predicting no change, but among the metal oxides alone it was hardly better than predicting no change. Barriers for electrons failed the same check (1.6 eV off, no better than no change), and oxynitrides, the interface's own dipole and the other properties are unchecked.", "properties": {"barrier for holes": {"bar": "missed, with an error in a change of 0.63 eV, where 0.5 was allowed and predicting no change gives 1.03", "least_change_taken_as_resolved": "0.65 eV"}}, "failed": {"barrier for electrons": "an error in a change of 1.63 eV, against a bar of 0.50 and 1.60 for predicting no change"}}, "known_limit": "Against 12 measured cases on GaN and SiC, ten of this method's conduction edges were within about 0.8 eV, as often high as low. MgO's was about 3 eV too low, and that of an oxide of Al and Ti 1.5 eV too high. So a change in the barrier for electrons between insulators was no better than predicting none.", "caveats": ["By our own rule, a cell is partly crystallised if its cations' strongest Bragg peak is over half a perfect crystal's. Glassy ones have 0.15 to 0.4 of it, and some lie between.", "The hybrid's gaps of these glasses can miss those of real films by about 2 eV either way. Silica's is 9.9 eV against a measured 8.9 (Afanas'ev and Stesmans, 2000), and MgO's barriers on GaN are 2.3 eV for holes and 0.1 for electrons, against a measured 1.2 and 2.8 (Supardan and colleagues, 2019)."], "quench_ps": 13.8, "partly_crystallised": false, "density_g_cm3": 3.725, "optical_permittivity_zz": 3.398, "gap_ev": {"r2scan": 3.16, "hse06": 4.109, "dielectric_dependent_pbe0": 5.207, "dielectric_dependent_pbe0_with_vibrations": 5.019}, "cations": {"Ca": {"anions_around": 5.417, "median_bond_angstrom": 2.35}, "Y": {"anions_around": 5.375, "median_bond_angstrom": 2.256}}, "largest_force_left_ev_angstrom": 0.039, "structure_from_learned_potential": {"lattice_angstrom": [[12.176, 0.0, 0.0], [0.0, 12.176, 0.0], [0.0, 0.0, 12.176]], "sites_fractional": [["O", 0.978, 0.7046, 0.7362], ["O", 0.4854, 0.1052, 0.9773], ["O", 0.0648, 0.4466, 0.6448], ["Y", 0.321, 0.7928, 0.661], ["O", 0.3666, 0.6156, 0.0961], ["O", 0.3599, 0.2505, 0.737], ["Y", 0.7974, 0.7356, 0.1242], ["Y", 0.3901, 0.2441, 0.9148], ["Ca", 0.1202, 0.5957, 0.742], ["O", 0.6693, 0.935, 0.9161], ["Ca", 0.3946, 0.4294, 0.6377], ["O", 0.7935, 0.9457, 0.5009], ["O", 0.8601, 0.1536, 0.3699], ["Y", 0.8352, 0.3336, 0.4038], ["Y", 0.1268, 0.0261, 0.2852], ["O", 0.2397, 0.4011, 0.4911], ["Ca", 0.2467, 0.2097, 0.1409], ["Y", 0.9513, 0.3666, 0.7556], ["O", 0.2157, 0.798, 0.0439], ["O", 0.4752, 0.3393, 0.4958], ["Ca", 0.2278, 0.0289, 0.539], ["Ca", 0.0317, 0.5807, 0.5104], ["Ca", 0.475, 0.7776, 0.4468], ["Y", 0.1901, 0.6871, 0.1856], ["O", 0.5843, 0.0683, 0.6876], ["O", 0.8441, 0.3581, 0.2161], ["Ca", 0.1563, 0.4299, 0.296], ["O", 0.5438, 0.6337, 0.3444], ["O", 0.4972, 0.8417, 0.6997], ["O", 0.2219, 0.9566, 0.7091], ["Ca", 0.5619, 0.2243, 0.1222], ["O", 0.7312, 0.7116, 0.7657], ["O", 0.7058, 0.4521, 0.4495], ["O", 0.6192, 0.7583, 0.1045], ["Y", 0.5226, 0.9838, 0.8385], ["O", 0.5169, 0.3586, 0.9856], ["Ca", 0.8407, 0.9152, 0.8579], ["O", 0.4959, 0.6314, 0.8579], ["O", 0.1764, 0.6916, 0.573], ["Ca", 0.96, 0.5612, 0.2608], ["O", 0.4115, 0.6367, 0.5805], ["O", 0.9311, 0.9307, 0.6935], ["O", 0.2859, 0.3591, 0.0196], ["Y", 0.5419, 0.4565, 0.3704], ["Ca", 0.4721, 0.1781, 0.5999], ["Ca", 0.2996, 0.5761, 0.4393], ["Ca", 0.6122, 0.4782, 0.8732], ["O", 0.1154, 0.5193, 0.1411], ["O", 0.2291, 0.7287, 0.8042], ["O", 0.1544, 0.2349, 0.322], ["Y", 0.4097, 0.4414, 0.1214], ["O", 0.5655, 0.9625, 0.4256], ["Ca", 0.7106, 0.396, 0.6295], ["Y", 0.4467, 0.0428, 0.3036], ["O", 0.0698, 0.2718, 0.0866], ["O", 0.0161, 0.4999, 0.874], ["Y", 0.3475, 0.7123, 0.937], ["Y", 0.1832, 0.7941, 0.4226], ["O", 0.9931, 0.4182, 0.3944], ["O", 0.5773, 0.4096, 0.2029], ["Y", 0.8627, 0.6194, 0.8575], ["Y", 0.0632, 0.1231, 0.9781], ["Ca", 0.191, 0.15, 0.7576], ["Ca", 0.9424, 0.0525, 0.5516], ["O", 0.3211, 0.8725, 0.4999], ["O", 0.3558, 0.4518, 0.2979], ["O", 0.9015, 0.6922, 0.4511], ["O", 0.5623, 0.4731, 0.6943], ["O", 0.3234, 0.7231, 0.3182], ["Y", 0.3343, 0.2811, 0.3869], ["O", 0.368, 0.1219, 0.4581], ["Ca", 0.941, 0.8302, 0.3347], ["Y", 0.7349, 0.0166, 0.3421], ["O", 0.4434, 0.8582, 0.9477], ["O", 0.7915, 0.8869, 0.2351], ["Y", 0.4734, 0.7218, 0.2005], ["O", 0.9718, 0.7206, 0.1801], ["O", 0.8818, 0.3052, 0.5837], ["O", 0.7938, 0.4498, 0.7837], ["Y", 0.1124, 0.4143, 0.0003], ["Y", 0.7308, 0.4659, 0.1365], ["O", 0.6116, 0.0843, 0.2253], ["O", 0.456, 0.8987, 0.1973], ["Ca", 0.9645, 0.2186, 0.2217], ["O", 0.106, 0.1592, 0.5958], ["Y", 0.5665, 0.6606, 0.6829], ["O", 0.0494, 0.2451, 0.8462], ["O", 0.6471, 0.7471, 0.5424], ["O", 0.0777, 0.9529, 0.4479], ["O", 0.2413, 0.1252, 0.9594], ["O", 0.022, 0.051, 0.1452], ["Ca", 0.0335, 0.8596, 0.0697], ["Ca", 0.6238, 0.7481, 0.9223], ["Y", 0.0827, 0.3163, 0.5225], ["Ca", 0.3265, 0.9578, 0.0564], ["O", 0.8745, 0.7725, 0.9664], ["Ca", 0.6054, 0.9446, 0.0966], ["O", 0.1303, 0.6125, 0.3543], ["Y", 0.6319, 0.9279, 0.5829], ["O", 0.2821, 0.045, 0.2153], ["O", 0.7799, 0.5946, 0.2373], ["O", 0.738, 0.5721, 0.9923], ["Y", 0.0787, 0.8637, 0.7702], ["Ca", 0.7262, 0.6448, 0.4081], ["O", 0.0229, 0.9609, 0.91], ["Ca", 0.8499, 0.7783, 0.6146], ["O", 0.4107, 0.2355, 0.2247], ["O", 0.1232, 0.8501, 0.2581]]}, "structure_after_r2scan": {"lattice_angstrom": [[12.146, -0.137, 0.029], [-0.137, 12.046, 0.09], [0.029, 0.09, 12.358]], "sites_fractional": [["O", 0.9787, 0.7022, 0.7392], ["O", 0.4822, 0.1033, 0.9763], ["O", 0.0664, 0.446, 0.6479], ["Y", 0.3202, 0.7918, 0.6593], ["O", 0.3665, 0.6177, 0.0989], ["O", 0.3589, 0.2504, 0.7377], ["Y", 0.7991, 0.7422, 0.13], ["Y", 0.3854, 0.245, 0.9145], ["Ca", 0.1211, 0.5941, 0.743], ["O", 0.6708, 0.9404, 0.9104], ["Ca", 0.398, 0.4279, 0.6368], ["O", 0.7908, 0.9504, 0.5037], ["O", 0.8561, 0.1559, 0.3655], ["Y", 0.8349, 0.3337, 0.4053], ["Y", 0.1313, 0.0284, 0.2843], ["O", 0.2355, 0.3958, 0.4833], ["Ca", 0.2366, 0.2105, 0.134], ["Y", 0.9484, 0.3652, 0.7574], ["O", 0.2166, 0.7972, 0.0423], ["O", 0.4716, 0.3399, 0.4924], ["Ca", 0.2271, 0.027, 0.5374], ["Ca", 0.0317, 0.5812, 0.5119], ["Ca", 0.4785, 0.7692, 0.4518], ["Y", 0.1956, 0.6882, 0.1877], ["O", 0.5786, 0.0699, 0.6816], ["O", 0.8527, 0.3678, 0.221], ["Ca", 0.1559, 0.4315, 0.3015], ["O", 0.5495, 0.636, 0.3464], ["O", 0.4969, 0.8408, 0.7019], ["O", 0.2238, 0.9546, 0.7057], ["Ca", 0.5541, 0.2238, 0.1225], ["O", 0.7325, 0.7144, 0.7705], ["O", 0.707, 0.4523, 0.4498], ["O", 0.6219, 0.7653, 0.106], ["Y", 0.5232, 0.9854, 0.835], ["O", 0.5144, 0.3562, 0.9879], ["Ca", 0.8415, 0.9108, 0.855], ["O", 0.4975, 0.6316, 0.8626], ["O", 0.1777, 0.6918, 0.5738], ["Ca", 0.9593, 0.5582, 0.2609], ["O", 0.4119, 0.6337, 0.5841], ["O", 0.9359, 0.9283, 0.693], ["O", 0.2817, 0.3648, 0.013], ["Y", 0.5434, 0.4574, 0.3683], ["Ca", 0.4651, 0.1787, 0.5966], ["Ca", 0.3, 0.5731, 0.4428], ["Ca", 0.6105, 0.4755, 0.876], ["O", 0.1161, 0.5199, 0.1471], ["O", 0.2325, 0.7266, 0.8051], ["O", 0.1523, 0.2335, 0.3086], ["Y", 0.4084, 0.4368, 0.1235], ["O", 0.5668, 0.9516, 0.4246], ["Ca", 0.7111, 0.401, 0.63], ["Y", 0.4452, 0.0263, 0.3093], ["O", 0.0592, 0.2743, 0.0753], ["O", 0.0149, 0.4979, 0.8742], ["Y", 0.3494, 0.713, 0.9391], ["Y", 0.1888, 0.7932, 0.4206], ["O", 0.9945, 0.4186, 0.3993], ["O", 0.5791, 0.4094, 0.2038], ["Y", 0.8619, 0.6176, 0.8605], ["Y", 0.0575, 0.1238, 0.9733], ["Ca", 0.1872, 0.146, 0.7547], ["Ca", 0.9452, 0.0479, 0.5516], ["O", 0.3267, 0.874, 0.4977], ["O", 0.3603, 0.459, 0.3016], ["O", 0.9027, 0.6933, 0.457], ["O", 0.5624, 0.4727, 0.6977], ["O", 0.3292, 0.7219, 0.3219], ["Y", 0.3317, 0.2804, 0.3777], ["O", 0.3673, 0.1214, 0.4513], ["Ca", 0.9492, 0.8273, 0.3357], ["Y", 0.7338, 0.0136, 0.3425], ["O", 0.4466, 0.8611, 0.9498], ["O", 0.8, 0.8853, 0.2454], ["Y", 0.4763, 0.7194, 0.2028], ["O", 0.9744, 0.7217, 0.1815], ["O", 0.8804, 0.3082, 0.5843], ["O", 0.7932, 0.4509, 0.7842], ["Y", 0.1115, 0.4239, 0.0045], ["Y", 0.7333, 0.4664, 0.1391], ["O", 0.604, 0.0819, 0.2278], ["O", 0.4508, 0.8952, 0.1919], ["Ca", 0.9659, 0.221, 0.22], ["O", 0.1081, 0.1556, 0.592], ["Y", 0.5658, 0.6618, 0.6898], ["O", 0.0387, 0.2321, 0.8334], ["O", 0.6502, 0.7448, 0.5485], ["O", 0.0797, 0.9502, 0.4447], ["O", 0.2365, 0.1271, 0.9568], ["O", 0.0312, 0.0518, 0.1434], ["Ca", 0.0392, 0.8596, 0.0697], ["Ca", 0.6286, 0.7473, 0.9272], ["Y", 0.0779, 0.3171, 0.5289], ["Ca", 0.3263, 0.9606, 0.0562], ["O", 0.8711, 0.7715, 0.9691], ["Ca", 0.5933, 0.9499, 0.086], ["O", 0.1304, 0.6154, 0.3567], ["Y", 0.6309, 0.9284, 0.584], ["O", 0.2877, 0.0496, 0.2147], ["O", 0.7788, 0.5976, 0.2389], ["O", 0.735, 0.5684, 0.9929], ["Y", 0.0803, 0.8607, 0.7725], ["Ca", 0.7287, 0.6477, 0.4102], ["O", 0.024, 0.9581, 0.9086], ["Ca", 0.8495, 0.7766, 0.6176], ["O", 0.3977, 0.2589, 0.2066], ["O", 0.1325, 0.8506, 0.2573]]}, "run_times": ["r²SCAN and HSE06 on the channel's crystal in our DFT code (8 atoms): 8 s on 16 vCPUs (Intel Xeon).", "melt, quench and vibrations of the glass with PET-MAD, 6 runs (108 atoms): 1,524 to 2,472 s each on 4 vCPUs (AMD EPYC).", "r²SCAN relaxation of the glass in our DFT code, 6 runs (108 atoms): 68 to 1,044 s each on 16 vCPUs (AMD EPYC, Intel Xeon).", "levels of the glass in our DFT code, once with HSE06 and twice with dielectric-dependent PBE0, 6 runs (108 atoms): 237 to 652 s each on 16 vCPUs (AMD EPYC, Intel Xeon).", "melt and quench of the insulator on the channel with PET-MAD, 10 runs (279 atoms): 643 to 1,444 s each on 16 vCPUs (AMD EPYC, Intel Xeon).", "r²SCAN relaxation of the stack in our DFT code, 10 runs (375 atoms): 232 to 498 s each on 16 vCPUs (AMD EPYC, Intel Xeon)."]}